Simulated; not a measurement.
{"formula": "BaGeSe3", "space_group": "Cmce", "property": "electric field gradients and quadrupole couplings", "method": {"name": "r²SCAN+rVV10", "program": "dft", "known_error": "In our tests on 74 crystals, 83 quadrupole couplings of various elements lay typically 10% from the measured ones, and within 25% four times in five, though small ones can be far off."}, "notes": ["The gradients are for atoms at rest. Vzz is the tensor's principal value of largest size. A coupling is the size of eQVzz/h, for the isotope's tabulated quadrupole moment Q (Stone, IAEA, INDC(NDS)-0833, 2021). A site's number counts its element's sites in the structure's order.", "The remaining notes are on the crystal's structure and ground state.", "The gap in r²SCAN+rVV10 is typically 20 to 30% too narrow, by our tests."], "caution": "Some of these results are doubtful; see the notes after them.", "structure": {"cell": {"a": 14.535, "b": 12.533, "c": 6.343}, "sites": [["Ba", "8e", 0.25, 0.118, 0.25], ["Ge", "8f", 0, 0.0879, 0.6705], ["Se", "8f", 0, 0.1037, 0.2918], ["Se", "16g", 0.1475, 0.1366, 0.7753]], "relaxed_in": "r²SCAN+rVV10", "starting_structure": "a calculated one from the Alexandria database"}, "values": {"sites": {"Ba": {"Vzz_1e21_V_per_m2": 3.63, "asymmetry": 0.96, "Vzz_axis": "towards a neighbouring Se", "isotope": "137Ba", "quadrupole_coupling_size_MHz": 20.7, "highest_NQR_line_MHz": 11.9}, "Ge": {"Vzz_1e21_V_per_m2": -6.84, "asymmetry": 0.28, "isotope": "73Ge", "quadrupole_coupling_size_MHz": 32.4, "highest_NQR_line_MHz": 5.37}, "Se1": {"Vzz_1e21_V_per_m2": -33.5, "asymmetry": 0.14}, "Se2": {"Vzz_1e21_V_per_m2": 38.2, "asymmetry": 0.09}}}, "ground_state": {"method": "r²SCAN+rVV10", "program": "dft", "energy_above_hull_meV_per_atom": 45, "magnetic_order": "none"}, "notes_on_the_results": {"notes": ["Where the asymmetry is near 1, Vzz's sign and axis say little.", "The remaining notes are on the crystal's structure and ground state.", "The crystal lies 45 meV per atom above another structure of this formula, one built by analogy with a form of BaGeS₃, in space group P2_1/c."]}, "run_times": {"this_property": ["r²SCAN+rVV10 single point with electric field gradients (20 atoms, 72 k-points): 15 s on 16 vCPUs (AMD EPYC)."]}}